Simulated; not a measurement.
{"formula": "TiV2Au", "space_group": "Ama2", "property": "a calculation that gave no result", "of": {"calculation": "magnetocrystalline anisotropy", "settings": {"functional": "r2SCAN", "self-consistent": false}}, "method": {"name": "magnetocrystalline anisotropy, for the crystal as relaxed in r²SCAN", "program": "dft"}, "notes": ["The remaining notes are on the crystal's structure and ground state.", "r²SCAN can give a metal moments that are too large, or that the real one lacks, and can choose the wrong order."], "caution": "The crystal's structure or ground state is in some doubt; see the notes after the results.", "structure": {"cell": {"a": 4.937, "b": 7.052, "c": 6.985}, "sites": [["Ti", "4b", 0.25, 0.1297, 0], ["V", "4a", 0, 0, 0.3873], ["V", "4b", 0.25, 0.3827, 0.2502], ["Au", "4b", 0.25, 0.256, 0.6278]], "relaxed_in": "r²SCAN", "starting_structure": "a calculated one from the Open Quantum Materials Database"}, "ground_state": {"method": "r²SCAN", "program": "dft", "energy_above_hull_meV_per_atom": 14, "magnetic_order": "antiferromagnetic", "kind_of_order_is_decided_in_this_method": false}, "notes_on_the_results": {"notes": ["The anisotropy is not settled, since the spins' response to spin–orbit coupling comes out unstable. An unstable response may be the method's fault, or the calculated collinear order may be no minimum.", "The remaining notes are on the crystal's structure and ground state.", "The magnetic order is undecided, since the lowest states are too close to rank with confidence."]}, "run_times": {"this_calculation": ["r²SCAN single point with force-theorem magnetic anisotropy, stopped by an error, 3 runs (8 atoms, 405 k-points, spin-polarised): 2.6 to 3.7 min each on 16 vCPUs (AMD EPYC), summing to 9.1 min."]}}